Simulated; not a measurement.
{"formula": "Sr2GeO4", "space_group": "P2_1/c", "property": "point defect", "of": {"defect": "interstitial Sr"}, "method": {"name": "HSE06 supercell at one k-point, with the atoms relaxed from where r²SCAN left them after a search in PBEsol, and corrected for its size, with r²SCAN's changes of energy in a larger supercell of 252 atoms", "program": "VASP 6.6.1, with our DFT code for the band gap and the permittivities, and pydefect 0.10.1 for the correction", "known_error": "This sort of defect wasn't checked systematically, but donors' levels deeper than 0.1 eV were 0.3 eV from measured ones on average, and anion vacancies' 0.5 eV; those tests had no larger supercell and no relaxation in the hybrid."}, "notes": ["Charges from +2 to 0 were calculated, in a supercell of 112 atoms whose images lie 12.3 Å apart. There, at one mean-value k-point, away from Γ, VASP relaxed 42 defect structures with PBEsol, and then, with r²SCAN, the best at each charge that the defect held. A relaxation stops, often at its first step in the second functional, once it is predicted to gain under 4 meV more in the first or 8 meV in the second, and that gain is counted. One that runs out of steps may have up to 50 meV left. The size correction (after Kumagai and Oba) uses a static permittivity of 11.3 to 13.6 by axis.", "Only its likeliest places were calculated, so a lower one may have been missed. Only the nearest neighbours are listed, so longer bonds may be left out.", "The remaining notes are on the crystal's structure and ground state.", "The gap in r²SCAN is typically 20 to 30% too narrow, by our tests."], "caution": "Some of these results are doubtful; see the notes after them.", "structure": {"cell": {"a": 5.843, "b": 7.218, "c": 11.095, "beta": 116.92}, "sites": [["Sr", "4e", 0.0193, 0.0028, 0.3002], ["Sr", "4e", 0.2994, 0.6535, 0.571], ["Ge", "4e", 0.347, 0.217, 0.5821], ["O", "4e", 0.1437, 0.1693, 0.1379], ["O", "4e", 0.2653, 0.1709, 0.9253], ["O", "4e", 0.2754, 0.5176, 0.061], ["O", "4e", 0.3268, 0.7472, 0.3081]], "relaxed_in": "r²SCAN", "starting_structure": "a calculated one from the Materials Project"}, "values": {"host_band_gap_eV": 5.53, "stable_charges": [2, 0], "further_charges_may_be_stable": true, "transition_levels": [{"charges": "+2/0", "above_valence_band_eV": 4.04, "below_conduction_band_eV": 1.49}]}, "ground_state": {"method": "r²SCAN", "program": "our DFT code", "energy_above_hull_meV_per_atom": 0, "magnetic_order": "none"}, "notes_on_the_results": {"notes": ["VASP then relaxed the perfect cell and three of the defect's structures in HSE06, on the same lattice. The perfect cell's atoms moved by up to 0.03 Å, which gained 0.08 eV, and the defect's structures were given the same moves beforehand. The valence-band top is the perfect cell's highest level, moved by r²SCAN's step from its k-point to the true top. The gap of 5.53 eV is HSE06's by our DFT code on r²SCAN's structure, plus the 0.01 eV by which relaxing widened it at the cell's k-point.", "With r²SCAN, VASP also relaxed the states that are stable or nearly so in a larger supercell, of 252 atoms whose images lie 15.6 Å apart, and corrected them likewise. That changed their energies by −0.07 eV at +2, −0.10 eV at +1 and −0.06 eV at 0. HSE06 wasn't run in that cell, and its energies at those charges are given the same changes.", "As the Fermi level rises through the gap, the defect's charge goes from +2 to 0. (+2/0) lies 4.04 eV above the valence-band top and 1.49 eV below the conduction-band bottom. It takes more than one electron at once (negative U), and there the charge +1 lies 0.72 eV higher. No negative state was found to be stable in the gap.", "Counting from the valence-band top, the study from r²SCAN's energies, in HSE06's gap of 5.52 eV on r²SCAN's structure, has (+2/0) at 3.98 eV.", "At a charge of +2, it has 6 O at 2.28 to 2.54 Å, and 2 Sr atoms have moved 0.6 to 0.7 Å away from it. At a charge of 0, it has 5 O at 2.23 to 2.61 Å, and one O atom has moved 1.2 Å off its site.", "The defect's own relaxation in HSE06 gained 0.03 eV at +2, 0.03 eV at +1 and 0.04 eV at 0.", "No run was made at a negative charge, since the search stops where PBEsol shows no level of the defect's own for more electrons, so such a state isn't ruled out.", "HSE06 often makes so wide a gap too narrow, by a few tenths of an eV or, in the widest, by over 2 eV, so levels may lie further from one edge or both than is given, and one just inside the true gap may be missed.", "Another form of this crystal is 1 meV per atom lower, so this one may be unstable to a distortion that this supercell can't hold."]}, "run_times": {"this_property": ["Our DFT code, r²SCAN single point (28 atoms, 24 k-points): 16 s on 4 vCPUs (AMD EPYC).", "Our DFT code, HSE06 single point with band energies (28 atoms, 18 k-points, bands at 7 k-points): 3.9 min on 16 vCPUs (AMD EPYC).", "Our DFT code, r²SCAN single point with band energies (28 atoms, 48 k-points, bands at 4 k-points): 10 s on 16 vCPUs (AMD EPYC).", "Our DFT code, r²SCAN DFPT Γ-point phonons, permittivity and Born charges with their ground state (28 atoms, 24 k-points, further k-points of its own for the field's response): 3.1 min on 4 vCPUs (Intel Xeon 6975P-C).", "pydefect, finite-size charge corrections, 29 runs: 2 to 4 s each on 4 vCPUs, summing to 75 s.", "Its runs, timed or not, include those on the perfect crystal, and the semilocal search for the defect's structures."]}}